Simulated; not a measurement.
{"property": "hyperfine couplings of a paramagnetic defect, as ESR and ENDOR would see them", "host": "α-Al₂O₃", "formula": "Al2O3", "defect": "Ga on a site of Al next to Ge on a site of Al", "symbol": "Ga_Al–Ge_Al", "charge": 0, "spin_S": "1/2", "method": "Every coupling is calculated by DFT, and not measured, in the plane-wave PAW program VASP 6.6.1 (a patched build), with the tensors as in Szász, Hornos, Marsman and Gali (Phys. Rev. B 88, 075202). Each is under its method's name: the screened hybrid HSE06; DD-PBE0, an unscreened hybrid with a share of 1/ε∞ = 0.322 of exact exchange (with ε∞ from r²SCAN in our DFT code); the meta-GGA r²SCAN; or the GGA PBEsol. With less exact exchange a trapped carrier tends to spread further. The cell has 190 sites, on r²SCAN's lattice from our DFT code, with the Γ point alone, a cutoff of 405 eV and the PAW files Al_GW, Ga_d_GW, Ge_d_GW and O. The starting structure and the spin came from an earlier search over sites, shapes and spins, in r²SCAN and HSE06 in our DFT code. HSE06 relaxed it at that spin, aiming at forces under 0.05 eV/Å. Each method was then made self-consistent at that one structure and spin, from HSE06's orbitals. The contact term includes VASP's perturbative term for the core's polarisation at O, which VASP finds with a GGA's potential in every method. It leaves out the frozen core's polarisation at Al, Ga and Ge. The calculation is scalar-relativistic, with no spin–orbit coupling, and so has no g shift and no orbital term. It has no vibrations either. Nuclear spins, moments and abundances are from EasySpin's table, after Stone (IAEA INDC(NDS)-0658 and 0650).", "lab_check": "For nuclei other than transition-metal guests' own, the method passed its check against 73 measured couplings of 45 centres: HSE06's median error in a coupling's size was 7%, with 65 within 30%. DD-PBE0's was 7%, r²SCAN's 10% and PBEsol's 19%. HSE06's median error in 16 measured quadrupole couplings' sizes was 8%, and 58 of 71 centres had the point group of their source's model. Signs weren't checked, and many of the measured values were read from abstracts or from others' tables. Another 8 measured centres have no finished calculation.", "known_error": "In tests in HSE06 on a few centres, the largest coupling of the atom with the most spin changed by up to 7% in a cell twice as large (5 centres, in SiC, AlN, Si₃N₄ and HfO₂), by up to 3% with a higher cutoff and finer grids (9 centres), and by under 1% when relaxed further (10). In the first two of those tests, weaker couplings changed by up to 11% and 6%. All of those were at the Γ point. For five more centres in smaller cells of InGaZnO₄, In₂O₃ and ZnO, three of them at a mean-value point, the higher cutoff and finer grids changed none by over 4%. In narrower gaps the spin reaches further, and the errors are larger: for Se⁺ in Si, in PBEsol, 512 sites on a mesh changed the nearest Si's coupling by about 20%, and a weaker one by over a factor of two. Each PAW file was tested on a few small radicals or free ions, against all-electron X2C in PySCF in the same functional, with the coupling's operator by our own code. Each isotope below has VASP's error in a for the worst test with s-like spin, and for the worst with pure p or d spin, whose a comes from polarisation alone, where there was such a test. Those errors are percentages of the all-electron HSE06 value, and a positive one lies on the side away from zero. With p or d spin, much of r²SCAN's and PBEsol's difference from HSE06 in a is this error in the core's treatment, so b and the atoms' spins compare the functionals more fairly. The field gradients weren't tested in that way. Quadrupole couplings of B, Zn, Ga, Ge and In may be somewhat off. Searching 61 defects again, with three times the random moves, found a lower state at 7 of their 183 stable charges (4%).", "definitions": "Couplings are for H = S·A·I, with the state's whole spin S, and include the sign of the isotope's magnetic moment. The isotropic part a is the contact term. The axial part b is half of the dipolar principal value of largest size, so an axial tensor has a + 2b along its axis and a − b across it. At g = 2, 28.0 MHz splits a line by 1 mT. Vzz is the electric field gradient's principal value of largest size, and η is |Vxx − Vyy|/|Vzz|. In the methods other than HSE06, b and Vzz are from the principal values whose axes lie nearest to HSE06's. An atom's spin is the net spin, in electrons, of all the space that is nearer to it than to any other atom, so a vacancy's is shared among its neighbours. The parts by angular momentum are those within its PAW sphere, which misses much of a diffuse orbital and can take in some of a neighbour's. Places are in Å from the defect's middle. They and the axes are in the Cartesian frame of the primitive cell below. A small v is a vacancy.", "notes": ["In the search this charge was never the lowest, at any Fermi level in the gap, so it would be seen only out of equilibrium, as after light or irradiation.", "The quadrupole coupling of Al may be somewhat too small, through its PAW file."], "structure_in_HSE06": {"in_words": "One Ge lies on a 6-fold site of Al, with 6 O at 1.97 to 2.12 Å. One Ga lies on a 6-fold site of Al, with 6 O at 1.90 to 2.05 Å. Those two atoms are 2.79 Å apart.", "atoms_as_element_x_y_z_spin": ["Ge 0.00 0.00 -1.40 0.39", "Ga 0.00 0.00 1.40 0.00", "O -0.76 1.54 2.21 0.00", "O -0.96 -1.43 2.21 0.00", "O 1.72 -0.12 2.21 0.00", "O -1.01 1.51 -2.17 0.12", "O 1.81 0.12 -2.17 0.12", "O -0.80 -1.63 -2.17 0.12", "O 0.76 -1.35 0.05 0.06", "O -1.54 0.02 0.05 0.06", "O 0.79 1.33 0.05 0.06"]}, "spin_on_all_atoms_by_element": {"HSE06": {"Al": 0.02, "Ga": 0.0, "Ge": 0.39, "O": 0.59}, "DD-PBE0": {"Al": 0.01, "Ga": 0.0, "Ge": 0.4, "O": 0.59}, "r²SCAN": {"Al": 0.02, "Ga": 0.0, "Ge": 0.39, "O": 0.59}, "PBEsol": {"Al": 0.03, "Ga": 0.0, "Ge": 0.36, "O": 0.61}}, "isotopes": {"⁷³Ge": {"I": "9/2", "γ/2π_MHz/T": -1.49, "Q_barn": -0.19, "natural_abundance_percent": 7.73, "tests_on_radicals": {"with s-like spin": {"all_electron_a_in_HSE06_MHz": -209, "VASP's_error_percent": {"HSE06": -3, "r²SCAN": -4, "PBEsol": 0}}, "with pure p spin": {"all_electron_a_in_HSE06_MHz": -60.2, "VASP's_error_percent": {"HSE06": -12, "r²SCAN": -18, "PBEsol": 1}}, "VASP's_error_in_b_in_HSE06_percent": -1}}, "⁶⁹Ga": {"I": "3/2", "γ/2π_MHz/T": 10.248, "Q_barn": 0.171, "natural_abundance_percent": 60.108, "tests_on_radicals": {"with s-like spin": {"all_electron_a_in_HSE06_MHz": 1783, "VASP's_error_percent": {"HSE06": -1, "r²SCAN": -3, "PBEsol": 0}}, "with pure p spin": {"all_electron_a_in_HSE06_MHz": -310, "VASP's_error_percent": {"HSE06": 22, "r²SCAN": 31, "PBEsol": 5}}, "VASP's_error_in_b_in_HSE06_percent": -2}}, "¹⁷O": {"I": "5/2", "γ/2π_MHz/T": -5.774, "Q_barn": -0.0256, "natural_abundance_percent": 0.038, "tests_on_radicals": {"with s-like spin": {"all_electron_a_in_HSE06_MHz": -275, "VASP's_error_percent": {"HSE06": 3, "r²SCAN": 15, "PBEsol": 6}}, "with pure p spin": {"all_electron_a_in_HSE06_MHz": -58.8, "VASP's_error_percent": {"HSE06": 5, "r²SCAN": 69, "PBEsol": 19}}, "VASP's_error_in_b_in_HSE06_percent": 2}}, "²⁷Al": {"I": "5/2", "γ/2π_MHz/T": 11.103, "Q_barn": 0.1466, "natural_abundance_percent": 100.0, "tests_on_radicals": {"with s-like spin": {"all_electron_a_in_HSE06_MHz": 640, "VASP's_error_percent": {"HSE06": -1, "r²SCAN": -5, "PBEsol": 0}}, "with pure p spin": {"all_electron_a_in_HSE06_MHz": -118, "VASP's_error_percent": {"HSE06": 4, "r²SCAN": 11, "PBEsol": -4}}, "VASP's_error_in_b_in_HSE06_percent": 0}}}, "about_the_shells": "No symmetry was imposed on the runs. The approximate point group has those of the crystal's operations that keep the nearby atoms within 0.07 Å (0.2 Å in a flexible network, if its bonds match), and the main spins and their couplings within 15%, in HSE06 or on a mesh if one was run. Spins and tensors are averaged over it, since the supercell and its k-point often have less symmetry than the defect. Where they split like nuclei by more than that, the group found is too low. A shell is the nuclei of one element that lie about as far from the defect's middle and whose principal values match within about 5% of the largest, by symmetry or by chance. Its values are their mean, and its place, neighbours and axis are those of one of them. Only the defect's own atoms, those with the most spin and the most strongly coupled are given, and none that lies nearly as close to the defect's image in the next cell. The values are for one frozen structure, whose spin can be gathered on fewer atoms than ESR finds. A real centre that hops or tunnels between like distortions shows their average, and one on another of the host's sites may differ.", "approximate_point_group": "C3", "shells": [{"nucleus": "⁷³Ge", "count": 1, "role": "the defect's own and the one with the most spin in HSE06", "place_Å": "0.00 0.00 -1.40", "neighbours": "6 O at 1.97 to 2.12 Å", "spin_on_each_atom": {"HSE06": 0.392, "DD-PBE0": 0.396, "r²SCAN": 0.39, "PBEsol": 0.363}, "spin_in_its_sphere_in_HSE06": {"s": 0.431, "p": -0.004, "d": -0.001}, "isotropic_a_MHz": {"HSE06": -1644, "DD-PBE0": -1689, "r²SCAN": -1599, "PBEsol": -1475}, "axial_b_MHz": {"HSE06": -0.49, "DD-PBE0": -0.55, "r²SCAN": -0.6, "PBEsol": -0.29}, "principal_values_in_HSE06_MHz": [-1645, -1643, -1643], "quadrupole_coupling_eQVzz/h_MHz": {"HSE06": -12.8, "DD-PBE0": -13.0, "r²SCAN": -11.5, "PBEsol": -11.9}, "η_in_HSE06": 0.0}, {"nucleus": "⁶⁹Ga", "count": 1, "role": "the defect's own", "place_Å": "0.00 0.00 1.40", "from_the_nearest_atom_with_the_most_spin_Å": 2.79, "neighbours": "6 O at 1.90 to 2.05 Å", "spin_on_each_atom": {"HSE06": -0.002, "DD-PBE0": -0.002, "r²SCAN": -0.002, "PBEsol": -0.001}, "spin_in_its_sphere_in_HSE06": {"s": -0.001, "p": -0.001, "d": -0.001}, "isotropic_a_MHz": {"HSE06": -9.23, "DD-PBE0": -8.77, "r²SCAN": -10.6, "PBEsol": -11.5}, "axial_b_MHz": {"HSE06": 0.53, "DD-PBE0": 0.53, "r²SCAN": 0.5, "PBEsol": 0.55}, "principal_values_in_HSE06_MHz": [-9.76, -9.76, -8.17], "axis_of_b_in_HSE06": "0.00 0.00 1.00", "quadrupole_coupling_eQVzz/h_MHz": {"HSE06": 11.8, "DD-PBE0": 12.0, "r²SCAN": 11.5, "PBEsol": 11.1}, "η_in_HSE06": 0.0}, {"nucleus": "¹⁷O", "count": 3, "place_Å": "1.81 0.12 -2.17", "from_the_nearest_atom_with_the_most_spin_Å": 1.97, "neighbours": "3 Al at 1.83 to 1.96 Å and 1 Ge at 1.97 Å", "spin_on_each_atom": {"HSE06": 0.119, "DD-PBE0": 0.12, "r²SCAN": 0.12, "PBEsol": 0.117}, "spin_in_its_sphere_in_HSE06": {"s": 0.015, "p": 0.094}, "isotropic_a_MHz": {"HSE06": -134, "DD-PBE0": -138, "r²SCAN": -138, "PBEsol": -120}, "core's_part_of_a_in_HSE06_MHz": 14.5, "axial_b_MHz": {"HSE06": -20.0, "DD-PBE0": -20.4, "r²SCAN": -20.1, "PBEsol": -18.6}, "principal_values_in_HSE06_MHz": [-174, -114, -114], "axis_of_b_in_HSE06": "0.97 0.08 -0.25", "quadrupole_coupling_eQVzz/h_MHz": {"HSE06": 2.57, "DD-PBE0": 2.57, "r²SCAN": 2.5, "PBEsol": 2.45}, "η_in_HSE06": 0.67}, {"nucleus": "¹⁷O", "count": 3, "place_Å": "-1.54 0.02 0.05", "from_the_nearest_atom_with_the_most_spin_Å": 2.12, "neighbours": "2 Al at 1.84 to 1.85 Å, 1 Ga at 2.05 Å and 1 Ge at 2.12 Å", "spin_on_each_atom": {"HSE06": 0.064, "DD-PBE0": 0.063, "r²SCAN": 0.063, "PBEsol": 0.066}, "spin_in_its_sphere_in_HSE06": {"s": 0.007, "p": 0.048}, "isotropic_a_MHz": {"HSE06": -58.5, "DD-PBE0": -59.8, "r²SCAN": -60.4, "PBEsol": -54.4}, "core's_part_of_a_in_HSE06_MHz": 7.7, "axial_b_MHz": {"HSE06": -10.5, "DD-PBE0": -10.6, "r²SCAN": -10.4, "PBEsol": -10.3}, "principal_values_in_HSE06_MHz": [-79.5, -48.1, -48.0], "axis_of_b_in_HSE06": "-0.66 0.13 0.74", "quadrupole_coupling_eQVzz/h_MHz": {"HSE06": 2.38, "DD-PBE0": 2.4, "r²SCAN": 2.25, "PBEsol": 2.2}, "η_in_HSE06": 0.42}, {"nucleus": "²⁷Al", "count": 3, "place_Å": "0.00 2.78 0.87", "from_the_nearest_atom_with_the_most_spin_Å": 3.59, "neighbours": "6 O at 1.84 to 1.98 Å", "spin_on_each_atom": {"HSE06": 0.003, "DD-PBE0": 0.002, "r²SCAN": 0.002, "PBEsol": 0.003}, "spin_in_its_sphere_in_HSE06": {"s": 0.001, "p": 0.001, "d": 0.001}, "isotropic_a_MHz": {"HSE06": 6.64, "DD-PBE0": 6.1, "r²SCAN": 6.78, "PBEsol": 8.79}, "axial_b_MHz": {"HSE06": 0.62, "DD-PBE0": 0.61, "r²SCAN": 0.59, "PBEsol": 0.63}, "principal_values_in_HSE06_MHz": [7.88, 6.23, 5.82], "axis_of_b_in_HSE06": "-0.57 0.75 0.33", "quadrupole_coupling_eQVzz/h_MHz": {"HSE06": 2.39, "DD-PBE0": 2.42, "r²SCAN": 2.26, "PBEsol": 2.26}, "η_in_HSE06": 0.61}, {"nucleus": "¹⁷O", "count": 3, "place_Å": "3.88 1.40 -2.14", "from_the_nearest_atom_with_the_most_spin_Å": 4.19, "neighbours": "4 Al at 1.84 to 1.99 Å", "spin_on_each_atom": {"HSE06": 0.005, "DD-PBE0": 0.005, "r²SCAN": 0.005, "PBEsol": 0.006}, "spin_in_its_sphere_in_HSE06": {"s": 0.001, "p": 0.003}, "isotropic_a_MHz": {"HSE06": -5.73, "DD-PBE0": -5.49, "r²SCAN": -6.46, "PBEsol": -7.04}, "core's_part_of_a_in_HSE06_MHz": 0.47, "axial_b_MHz": {"HSE06": -0.81, "DD-PBE0": -0.79, "r²SCAN": -0.87, "PBEsol": -0.89}, "principal_values_in_HSE06_MHz": [-7.34, -4.95, -4.89], "axis_of_b_in_HSE06": "0.79 0.59 0.17", "quadrupole_coupling_eQVzz/h_MHz": {"HSE06": 2.21, "DD-PBE0": 2.21, "r²SCAN": 2.09, "PBEsol": 2.06}, "η_in_HSE06": 0.75}, {"nucleus": "²⁷Al", "count": 3, "place_Å": "-2.39 1.40 -3.48", "from_the_nearest_atom_with_the_most_spin_Å": 3.47, "neighbours": "6 O at 1.84 to 1.99 Å", "spin_on_each_atom": {"HSE06": 0.002, "DD-PBE0": 0.002, "r²SCAN": 0.002, "PBEsol": 0.002}, "spin_in_its_sphere_in_HSE06": {"p": 0.001, "d": 0.001}, "isotropic_a_MHz": {"HSE06": 3.49, "DD-PBE0": 3.01, "r²SCAN": 3.63, "PBEsol": 5.43}, "axial_b_MHz": {"HSE06": 0.74, "DD-PBE0": 0.73, "r²SCAN": 0.71, "PBEsol": 0.74}, "principal_values_in_HSE06_MHz": [4.96, 2.94, 2.57], "axis_of_b_in_HSE06": "0.71 0.13 0.69", "quadrupole_coupling_eQVzz/h_MHz": {"HSE06": -3.31, "DD-PBE0": -3.34, "r²SCAN": -3.18, "PBEsol": -3.19}, "η_in_HSE06": 0.69}, {"nucleus": "²⁷Al", "count": 3, "place_Å": "-2.42 1.40 -0.82", "from_the_nearest_atom_with_the_most_spin_Å": 2.85, "neighbours": "6 O at 1.84 to 1.98 Å", "spin_on_each_atom": {"HSE06": -0.001, "DD-PBE0": -0.001, "r²SCAN": -0.001, "PBEsol": -0.001}, "spin_in_its_sphere_in_HSE06": {"p": -0.001}, "isotropic_a_MHz": {"HSE06": -4.27, "DD-PBE0": -4.48, "r²SCAN": -4.18, "PBEsol": -3.68}, "axial_b_MHz": {"HSE06": 0.46, "DD-PBE0": 0.47, "r²SCAN": 0.45, "PBEsol": 0.43}, "principal_values_in_HSE06_MHz": [-4.86, -4.6, -3.34], "axis_of_b_in_HSE06": "0.83 -0.51 -0.24", "quadrupole_coupling_eQVzz/h_MHz": {"HSE06": 2.17, "DD-PBE0": 2.2, "r²SCAN": 2.06, "PBEsol": 2.06}, "η_in_HSE06": 0.33}], "agreement_between_methods": {"about": "Each is against HSE06. The overlap is 1 − Σ|s − s′|/Σ(|s| + |s′|) over all atoms, and is 1 where their spins are the same. The counts and the mean are over the shells above that have a principal value of 5 MHz or more in HSE06, and the mean is of the changes' sizes, in the principal value whose axis lies nearest to that of HSE06's largest.", "DD-PBE0": {"overlap_of_the_atoms'_spins": 0.99, "shells_with_the_same_sign_of_a": "6 of 6", "same_strongest_shell": true, "mean_change_in_the_largest_principal_value_percent": 4}, "r²SCAN": {"overlap_of_the_atoms'_spins": 0.99, "shells_with_the_same_sign_of_a": "6 of 6", "same_strongest_shell": true, "mean_change_in_the_largest_principal_value_percent": 6}, "PBEsol": {"overlap_of_the_atoms'_spins": 0.96, "shells_with_the_same_sign_of_a": "6 of 6", "same_strongest_shell": true, "mean_change_in_the_largest_principal_value_percent": 16}}, "host_crystal": {"space_group": "R-3c", "primitive_cell_Å": ["-4.7596 0.0000 0.0000", "2.3798 -4.1219 0.0000", "-2.3798 1.3740 4.3321"], "supercell_matrix": [[-2, -3, -1], [0, 2, -1], [3, 0, -1]], "nearest_image_Å": 12.7}, "run_times": ["a rough start in PBEsol or PBEsol+U, an HSE06 relaxation, and the couplings in HSE06 and then in the three other methods, in VASP (190 atoms): 6,248 s on 16 vCPUs (AMD EPYC)."]}